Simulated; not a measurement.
{"formula": "BaZnGaGe2", "space_group": "I-4m2", "property": "Bader charges", "method": {"name": "r²SCAN, with Bader's analysis of the density", "program": "our DFT code", "known_error": "In our tests on over 100 crystals, our DFT code's and VASP's mean charges of an element differed by 0.01 e in the median, and by about 0.3 e at most, in perchlorates, where our DFT code's match a calculation with all the electrons."}, "notes": ["A Bader charge is not an oxidation state: in a salt it's usually smaller, and in an alloy it also counts how the atoms share the space.", "Our own script averages the atoms' charges, and gives any maximum of the density on a bond between two like atoms of a non-metal or metalloid to those atoms.", "Electrons between the atoms, as in an electride, count as an atom's unless the density has a maximum there."], "values": {"mean_charges_e": {"Ba": 1.26, "Zn": 0.08, "Ga": -0.02, "Ge": -0.66}, "mean_basin_volumes_Å3": {"Ba": 25.9, "Zn": 17.7, "Ga": 19.8, "Ge": 24.3}}, "structure": {"cell": {"a": 4.713, "c": 10.085}, "sites": [["Ba", "2a", 0, 0, 0], ["Zn", "2c", 0, 0.5, 0.25], ["Ga", "2d", 0, 0.5, 0.75], ["Ge", "4e", 0, 0, 0.372]], "relaxed_in": "r²SCAN", "starting_structure": "a calculated one from the Alexandria database"}, "ground_state": {"method": "r²SCAN", "program": "our DFT code", "energy_above_hull_meV_per_atom": 65, "magnetic_order": "none"}, "run_times": {"this_property": ["Our DFT code, r²SCAN single point with Bader charges (5 atoms, 864 k-points): 23 s on 4 vCPUs (AMD EPYC)."]}}